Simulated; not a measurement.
{"film": "amorphous In–Si oxide (In:Si = 5:1)", "defect": "a proton", "series": "Protons in whole cells of amorphous oxides, from film to film", "method": "Plane-wave PAW DFT in our DFT code, at the one k-point (¼, ¼, ¼) and at the film's own fixed lattice. r²SCAN found the structures, with the middle of a smooth cutoff at 330 eV in the searches and then at 540 eV. HSE06, DD-PBE0 and HISS are single points at those structures, at 510 eV. DD-PBE0 has 1/ε∞ = 0.274 of exact exchange, by the film's calculated ε∞, and HISS is a double range-separated hybrid. An even number of electrons was relaxed without spin, and then tested for a lower magnetic state in r²SCAN, but not in the hybrids. \"HSE06, relaxed\" has each structure converged again in HSE06. The search alone was at the k-point (½, ½, ½). A site is named by the metals about its O in the perfect film. The proton was relaxed from three starts on every O, and from more on the lower ones, with no anneal of the film. The hydride was relaxed in holes throughout the cell, and again about the lowest. A minimum or a hop wasn't kept if its atoms that move over 0.5 Å are 20 or more, and form a chain across the cell, and so join their own images. A glass can relax for good when it's disturbed. So at low or limiting minima the defect was undone and the film relaxed, and any gain of over 0.05 eV was added back there, and at each minimum that is nearer to that film than to the first. That test can miss a gain, so a low site may still owe some of its depth to one. It can also find a gain that a form hadn't taken, which puts that form too high. At −1, H was also searched throughout the cell as a hydroxyl beside two electrons that metals trap, mostly by drawing two metals together as the O between them made way, or by making room for a lone pair on any Sn, Sb or Ge. That search was at (¼, ¼, ¼), and passed over any form whose undoing left the glass itself lower. Each such form has its own correction for images. It had no hops, so how fast it arises is unknown. Hops between those minima were then tried in rounds, the likeliest to carry the flow first, by nudged elastic bands or from guessed saddles, and each saddle was converged and relaxed down both sides. It gets the lesser of their gains, and lies no lower than either. A converged elastic band also joins its own ends, at its top, and a low one that failed to was run longer, with twice the images. A band can step over a narrow saddle or a gain, or pass through a minimum or a hop that spans the cell, and so may join its ends too low. The search paired only minima whose O lie within 3.5 Å in the perfect film, and tried at most two hops between two O. But the film can shift two O together, so a last stage also allowed pairs whose O lie further apart, and any hop that was guessed to be low. It tried those that were likely to lower the way across, in up to six rounds. The long-range barrier is the top of the lowest way that was found from a site to its own periodic image, over the cell's lowest site, without the zero-point energy. The diffusivity D is that of one defect in equilibrium on the whole periodic network, as the mean of three axes. The search aims at the lowest way in any direction, so D is often that of one channel, which repeats from cell to cell. Rates are from harmonic transition-state theory with quantum modes and no thermal expansion, times Skodje and Truhlar's tunnelling factor for a parabolic barrier. A prefactor is one saddle's rate divided by exp(−barrier/kT), so it includes the zero-point energy, which the barrier leaves out. Every method's rate has r²SCAN's prefactor, in which any other mode within 15 cm⁻¹ of zero counts as 15. The modes are the whole cell's, at the search's settings. A site's share of the time includes its vibrations' free energy, and a rate from the lowest site counts only for that site's share. Only the sites and saddles that matter most were converged at 540 eV, and have their own hybrids and modes. The rest keep the search's energies, moved as those moved on average, though a hybrid can reorder them by a few tenths of an eV. A step's free energy is never taken as lower than that of either end. Where unconverged minima more than halved D in that way, the weightiest were converged too. A missed hop would make D too low, and a missed deeper site too high. A real film also has rarer and deeper sites than one cell, and other defects that trap, so fewer defects should move more slowly there. A formation energy has the Fermi level at the same method's conduction edge, with the atoms at rest, counts O from ½O₂ and H from ½H₂, and has Kumagai and Oba's correction for a charge's images, as the mean over the cell's converged structures at that charge. The level is the Fermi level at which the lowest forms that were found at the two charges tie, wherever they lie in the cell. It's counted from that edge, so one in the gap is negative. D at the edge is for the Fermi level at the conduction edge, if the proton freely becomes the cell's lowest hydride or, where that was searched, its lowest hydroxyl beside two trapped electrons, which are assumed not to move. It counts H's own three modes in each. A hydride can in fact hop, which may raise it by several decades where the (+1/−1) level is in the gap, while a lower form at −1 would lower it. A metal counts as bonded to O and to H within 2.65 and 2.45 Å for In and 2.15 and 1.95 Å for Si. A bond to O is broken or made if it passes that by 0.15 Å on both sides.", "film's_making": "The film is modelled by 6 cubic and periodic cells of 155 atoms, with no surface and no hydrogen of their own. They're fully oxidised (In at +3, Si at +4), so no cation dopes them, and they have no carriers. A learned potential cooled each from a melt, at 30 K/ps from 1,900 to 700 K, at no pressure. Its cations began mixed at random, and cells so small can't show whether they would separate. r²SCAN relaxed the cells to zero pressure, though a cube keeps a shear stress, mostly of 1 to 2 GPa, and aged them: it put a vacancy (neutral, and +2) or a proton at each O, or a hydride beside each metal atom, relaxed, undid that and relaxed again, and kept forms that were over 0.04 eV lower with no O–O or metal–metal bond. A wider search can still find lower ones. A sputtered or ALD film isn't made so, and its structure may differ.", "known_errors": "The following tests are of the same methods in amorphous In–Ga–Zn oxides, and not in this film. In six cells of different compositions, r²SCAN's search went on with more starts at every O and about 70% more hops, but within its limits on which minima it pairs. That moved the barrier by at most 0.04 eV (3%), and D at 300 °C by at most 0.4 of a decade. An anneal by a learned potential, of 32 ps at up to 900 K, then led to a deeper site in two, by 0.12 and 0.18 eV (9 and 15% of the barrier, and about a decade in D), or in all six, by up to 0.5, if changes that span the cell count. In 14 cells the lowest site and the two weightiest saddles were converged again in a cell eight times as large, in r²SCAN at the lower cutoff and with no new search. The heights of 27 saddles moved by 0.12 eV (root mean square; 9% of the mean barrier), and by up to 0.3, while 1 didn't converge. None of those cells was of lowered density. Some of a site's depth in a hybrid may be a gain of the film's that r²SCAN lacks. The remaining tests were of single hops in such films. At the full cutoff and with opposite finite differences, 12 hops' r²SCAN prefactors moved by 0.08 of a decade (root mean square; 20%), but the harmonic approximation itself wasn't tested. At the same structures, 31 r²SCAN barriers differed in VASP by 0.05 eV (root mean square; 6%). Against the RPA at the same structures, 36 barriers of defects with H were on average 12% lower in r²SCAN, and 7 to 8% in HSE06 and DD-PBE0, while HISS's scattered by 12%. For 24 of bare vacancies, the root mean square difference was 5% in HSE06 and DD-PBE0, 10% in r²SCAN and 14% in HISS.", "lab_check": "Nothing that this method gives for defects in this film has been checked against measurements. Against six measured amorphous oxides with Sn or Mg, HSE06's gaps were on average 31% too narrow, and HISS's and DD-PBE0's 12 and 15% off (root mean squares). What follows is of the same method in oxides of In, Ga and Zn alone. For H⁺ in crystalline In₂O₃, HSE06's diffusivity at 450 °C was 6 times the measured one, within our bar of 30 times, but its activation energy was 44% (0.21 eV) too high, which misses our bar of 25%. In amorphous InGaZnO₄, HSE06's diffusivity (a geometric mean of eight cells) was off from four measured ones by a factor of 12 (from the logarithms' root mean square), within the bar of 30, being about 12 times too low at 100 °C and 19 times too high at 400. Its activation energy was 54% (0.44 eV) over the slope through those four, which misses the bar of 25%, and the other methods' were 46 to 68% over. The search was widened after the first comparison, in which HSE06 had a factor of 14 and 61%. The four are from one study, by way of a later paper's figure, of films rich in H whose ratio we took to be 1:1:1, and don't lie on one line: deuterium's slope up to 200 °C is 0.89 eV, and H's from 300 °C is 1.29. In crystalline ZnO, where we set no bar as measured slopes disagree, HSE06's diffusivity at 300 °C was about 85 times two measured ones, which traps may lower. Models of films' anneals and transistors' drift that were built on like calculations have missed their tests against measurements.", "cell": {"name": "cell 4", "atoms": "In50 Si10 O95", "side_Å": 12.66, "film's_density_g/cm³": 6.14, "defects_per_cm³": "5e+20"}, "search": "426 relaxations and 360 tried hops gave 261 minima and 261 saddles that were kept. Of those, 7 sites and 12 tops were converged at 540 eV and kept, which in r²SCAN at 300 °C have 100% of the defect's time and 67% of the resistance. The main ones are given.", "lowest_sites": [{"site": "O 101 (In3)", "hydrogen": [{"nearest_O_Å": 0.987, "next_O_Å": 1.77, "between_those_O_Å": 2.75, "nearest_O's_metals": "In at 2.12 Å (6 O), In at 2.17 Å (6 O)", "Bader_charge_e": 0.6}], "film's_change": {"furthest_move": "O by 1.18 Å", "move_over_0.5_Å": "1 O", "bonds_broken": "1 In–O"}, "over_the_lowest_eV": {"r²SCAN": 0.0, "HSE06": 0.0, "DD-PBE0": 0.0, "HISS": 0.02, "HSE06, relaxed": 0.0}, "share_of_the_defect's_time_in_r²SCAN": {"100 °C": "78%", "400 °C": "70%"}}, {"site": "O 77 (In4)", "hydrogen": [{"nearest_O_Å": 0.993, "next_O_Å": 1.67, "between_those_O_Å": 2.66, "nearest_O's_metals": "In at 2.21 Å (6 O), In at 2.39 Å (6 O), In at 2.46 Å (6 O)", "Bader_charge_e": 0.61}], "film's_change": {"furthest_move": "O by 0.43 Å", "bonds_made": "1 In–O"}, "over_the_lowest_eV": {"r²SCAN": 0.02, "HSE06": 0.01, "DD-PBE0": 0.0, "HISS": 0.0, "HSE06, relaxed": 0.02}, "share_of_the_defect's_time_in_r²SCAN": {"100 °C": "20%", "400 °C": "25%"}}], "lowest_way_across_in_r²SCAN": {"steps": 16, "sites": "O 80 (In2Si), O 135 (In3), O 62 (In4), O 91 (In3), O 66 (In3), O 133 (In2Si), O 66 (In3), O 69 (In4), O 72 (In3), O 80 (In2Si)"}, "limiting_steps": [{"step": "the proton moves to another O, with its O–H bond whole at the top", "top": "a saddle", "sites": ["In3", "In4"], "H_moves_Å": 2.38, "film's_change": {"furthest_move": "In by 0.63 Å", "move_over_0.5_Å": "2 In", "bonds_broken": "2 In–O", "bonds_made": "1 In–O"}, "hydrogen": [{"nearest_O_Å": 1.03, "next_O_Å": 1.6, "between_those_O_Å": 2.5, "nearest_O's_metals": "In at 2.23 Å (6 O), In at 2.28 Å (6 O), In at 2.31 Å (6 O), In at 2.35 Å (6 O)", "Bader_charge_e": 0.63}], "imaginary_wavenumber_cm⁻¹": 69, "over_the_lowest_site_eV": {"r²SCAN": 1.48, "HSE06": 1.54, "DD-PBE0": 1.56, "HISS": 1.65, "HSE06, relaxed": 1.57}, "prefactor_from_r²SCAN's_lowest_site_THz": {"100 °C": 150.0, "200 °C": 110.0, "300 °C": 89.0, "400 °C": 77.0}, "share_of_the_network's_resistance_in_r²SCAN": {"100 °C": "38%", "400 °C": "16%"}}, {"step": "the proton moves to another O", "top": "a saddle", "sites": ["In4", "In3"], "H_moves_Å": 1.6, "film's_change": {"furthest_move": "O by 0.52 Å", "move_over_0.5_Å": "1 O", "bonds_made": "1 In–O"}, "hydrogen": [{"nearest_O_Å": 1.127, "next_O_Å": 1.38, "between_those_O_Å": 2.43, "nearest_O's_metals": "In at 2.17 Å (5 O), In at 2.17 Å (6 O), In at 2.34 Å (6 O)", "Bader_charge_e": 0.6}], "imaginary_wavenumber_cm⁻¹": 690, "over_the_lowest_site_eV": {"r²SCAN": 1.43, "HSE06": 1.41, "DD-PBE0": 1.41, "HISS": 1.44, "HSE06, relaxed": 1.39}, "prefactor_from_r²SCAN's_lowest_site_THz": {"100 °C": 130.0, "200 °C": 64.0, "300 °C": 41.0, "400 °C": 31.0}, "share_of_the_network's_resistance_in_r²SCAN": {"100 °C": "12%", "400 °C": "15%"}, "sets_the_barrier_in": ["HISS"]}, {"step": "the proton moves to another O, with its O–H bond whole at the top", "top": "a saddle", "sites": ["In3", "In2Si"], "H_moves_Å": 3.03, "film's_change": {"furthest_move": "In by 0.30 Å"}, "hydrogen": [{"nearest_O_Å": 0.963, "next_O_Å": 2.28, "between_those_O_Å": 2.71, "nearest_O's_metals": "Si at 1.68 Å (4 O), In at 2.22 Å (5 O)", "Bader_charge_e": 0.58}], "atoms_within_3.5_Å_of_the_moving_H_xyz": "H 0.00 0.00 0.00; O 0.23 0.07 -0.93; O -1.73 1.45 0.33; Si 1.61 -0.73 -1.46; O -0.95 -2.07 0.66; In -1.14 1.69 -1.60; In 1.84 -0.59 1.73; In -2.45 -0.68 0.69; O 2.68 -0.46 -0.26; O 1.26 1.39 2.11; O 1.27 -2.31 -1.50; O -2.76 -0.69 -1.49; O -1.87 0.22 2.67; In -0.59 -3.21 -1.08; O 1.87 -0.18 -2.94", "imaginary_wavenumber_cm⁻¹": 400, "over_the_lowest_site_eV": {"r²SCAN": 1.41, "HSE06": 1.3, "DD-PBE0": 1.28, "HISS": 1.2, "HSE06, relaxed": 1.32}, "prefactor_from_r²SCAN's_lowest_site_THz": {"100 °C": 4.8, "200 °C": 5.8, "300 °C": 6.7, "400 °C": 7.3}, "share_of_the_network's_resistance_in_r²SCAN": {"100 °C": "8%", "400 °C": "9%"}, "sets_the_barrier_in": ["r²SCAN"]}, {"step": "the proton moves to another O", "top": "a saddle", "sites": ["In3", "In4"], "H_moves_Å": 1.66, "film's_change": {"furthest_move": "In by 0.54 Å", "move_over_0.5_Å": "1 In and 1 O", "bonds_broken": "2 In–O", "bonds_made": "1 In–O"}, "hydrogen": [{"nearest_O_Å": 1.237, "next_O_Å": 1.27, "between_those_O_Å": 2.46, "nearest_O's_metals": "In at 2.19 Å (5 O), In at 2.45 Å (6 O), In at 2.45 Å (6 O), In at 2.53 Å (6 O)", "Bader_charge_e": 0.59}], "atoms_within_3.5_Å_of_the_moving_H_xyz": "H 0.00 0.00 0.00; O -0.79 0.20 0.93; O 0.84 -0.60 -0.73; In 0.15 -2.04 0.60; In -0.58 2.34 0.51; O 0.53 2.08 -1.31; O -1.06 0.27 -2.38; O -1.86 -2.05 -0.56; O 1.47 -1.11 2.15; O 1.20 1.87 1.78; In 2.82 0.07 -0.97; Si -0.76 1.88 -2.34; In 0.33 0.41 3.10; In 0.49 -1.00 -2.96; In -2.94 -1.14 1.10", "imaginary_wavenumber_cm⁻¹": 1229, "over_the_lowest_site_eV": {"r²SCAN": 1.32, "HSE06": 1.36, "DD-PBE0": 1.38, "HISS": 1.47, "HSE06, relaxed": 1.34}, "prefactor_from_r²SCAN's_lowest_site_THz": {"100 °C": 1300.0, "200 °C": 470.0, "300 °C": 250.0, "400 °C": 170.0}, "share_of_the_network's_resistance_in_r²SCAN": {"100 °C": "0%", "400 °C": "0%"}, "sets_the_barrier_in": ["HSE06", "DD-PBE0", "HSE06, relaxed"]}], "long-range_barrier_eV": {"r²SCAN": 1.41, "HSE06": 1.36, "DD-PBE0": 1.38, "HISS": 1.44, "HSE06, relaxed": 1.34}, "its_range_across_methods": {"eV": 0.1, "percent_of_their_mean": 7}, "that_barrier_plus_the_lowest_site's_formation_energy_eV": {"r²SCAN": -0.04, "HSE06": 0.08, "DD-PBE0": 0.49, "HISS": 0.53, "HSE06, relaxed": 0.1}, "that_level_with_the_lower_of_H⁻_and_a_hydroxyl_beside_two_trapped_electrons_eV": {"r²SCAN": 0.81, "HSE06": 0.65, "DD-PBE0": 0.27, "HISS": 0.35, "HSE06, relaxed": 0.61}, "methods_agree_on_that_one's_sign": true, "note_on_it": "In r²SCAN and HSE06 it rests on a shallow trap, whose electrons the band may take in a larger cell.", "diffusivity": {"100 °C": {"log10_of_D_in_cm²/s": {"r²SCAN": -19.8, "HSE06": -19.3, "DD-PBE0": -19.3, "HISS": -19.7, "HSE06, relaxed": -19.5}, "range_in_decades": 0.5, "log10_of_D_at_the_edge": "the same", "proton's_over_deuteron's_in_r²SCAN": 2.0}, "200 °C": {"log10_of_D_in_cm²/s": {"r²SCAN": -15.8, "HSE06": -15.5, "DD-PBE0": -15.5, "HISS": -15.8, "HSE06, relaxed": -15.6}, "range_in_decades": 0.3, "log10_of_D_at_the_edge": "the same", "proton's_over_deuteron's_in_r²SCAN": 1.8}, "300 °C": {"log10_of_D_in_cm²/s": {"r²SCAN": -13.2, "HSE06": -13.0, "DD-PBE0": -13.0, "HISS": -13.2, "HSE06, relaxed": -13.1}, "range_in_decades": 0.2, "log10_of_D_at_the_edge": "the same", "proton's_over_deuteron's_in_r²SCAN": 1.7}, "400 °C": {"log10_of_D_in_cm²/s": {"r²SCAN": -11.3, "HSE06": -11.2, "DD-PBE0": -11.2, "HISS": -11.4, "HSE06, relaxed": -11.3}, "range_in_decades": 0.2, "log10_of_D_at_the_edge": "the same", "proton's_over_deuteron's_in_r²SCAN": 1.6}}, "Arrhenius_fit_of_D": {"activation_energy_eV": {"r²SCAN": 1.41, "HSE06": 1.36, "DD-PBE0": 1.35, "HISS": 1.38, "HSE06, relaxed": 1.36}, "log10_of_D0_in_cm²/s": {"r²SCAN": -0.8, "HSE06": -1.0, "DD-PBE0": -1.1, "HISS": -1.1, "HSE06, relaxed": -1.1}}, "notes": ["In the search, the defect was undone at 74 minima of charge +1, and the film gained under 0.05 eV at each.", "At 1 of these sites and saddles the modes failed, or didn't suit a minimum or a saddle, so the others' stand in.", "Of the minima that held D down, 3 were converged and kept.", "At 1 of the converged sites and tops the run in relaxed HSE06 failed or moved away, so the HSE06 single point stands in, plus the others' mean change on relaxing."], "run_times": ["rough r²SCAN relaxations of a search, in our DFT code, 80 runs (155 atoms): 32 to 388 s each on 4 vCPUs (AMD EPYC, AMD EPYC 9755, Intel Xeon).", "rough r²SCAN searches for saddles, from guesses or nudged elastic bands, with their descents, in our DFT code, 354 runs (156 atoms): 75 to 4,592 s each on 4 vCPUs (AMD EPYC, AMD EPYC 9755, Intel Xeon).", "r²SCAN relaxation and single point, in our DFT code, 7 runs (156 atoms): 162 to 262 s each on 8 vCPUs (AMD EPYC, Intel Xeon).", "single points in HSE06, DD-PBE0, HISS, with the search for lower states, in our DFT code, 19 runs (156 atoms): 35 to 57 s each on one H100.", "HSE06 relaxation and single point, in our DFT code, 7 runs (156 atoms): 20 to 26 s each on one H100.", "the whole cell's rough r²SCAN force constants, by finite differences, in our DFT code, 19 runs (156 atoms): 98 to 126 s each on one H100.", "r²SCAN saddle search and single point, in our DFT code, 12 runs (156 atoms): 178 to 516 s each on 8 vCPUs (AMD EPYC, AMD EPYC 9755, Intel Xeon).", "HSE06 saddle search and single point, in our DFT code, 12 runs (156 atoms): 26 to 66 s each on one H100.", "the molecule H₂ in each method, in our DFT code (2 atoms): 158 s on 8 vCPUs (AMD EPYC)."]}